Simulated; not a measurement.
{"formula": "TiCoSi", "space_group": "P-62m", "property": "magnetocrystalline anisotropy and orbital moments", "method": {"name": "r²SCAN with spin–orbit coupling, in the projected form, by second variation, summed by tetrahedra, without the spins' canting", "program": "dft", "known_error": "On 20 ferromagnetic metals in our tests, given their measured structures and orders, it had the measured easy direction for 16 and the anisotropy constant within a factor of two for 10, but another order can reverse its sign. r²SCAN has no unique form for spins that can tilt. On 60 random magnets with small cells, in the DFT code but with smearing, older PAW data and coarser k-meshes, the spin–orbit part in its multicollinear form, which we trust less, differed from the projected form's by a median of 21%, and had the other sign for 6."}, "notes": ["The anisotropy is for 0 K, and includes the dipolar energy. We haven't tested the orbital moments against measurements.", "The remaining notes are on the crystal's structure and ground state.", "A crystal with this formula and space group has been made, but this one began from another, predicted structure, and needn't have the same arrangement of atoms.", "r²SCAN puts the magnetic metals Cr, Fe and Co too low in energy beside many of their compounds, so one that has been made can seem unstable, most of all where that element is among its competing phases.", "r²SCAN can give a metal moments that are too large, or that the real one lacks, and can choose the wrong order."], "caution": "The crystal's structure or ground state is in some doubt; see the notes after the results.", "values": {"anisotropy_constant_MJ_per_m3": -0.11, "anisotropy_energy_meV_per_magnetic_atom": -0.039, "easy_plane_at_right_angles_to": "c", "direction_is_clear_of_the_k_point_error": true, "orbital_moments_μB": {"spins along c": {"Co2": 0.026}, "spins along a": {"Co2": 0.037}}}, "structure": {"cell": {"a": 6.478, "c": 3.174}, "sites": [["Ti", "3f", 0.3894, 0, 0], ["Co", "1a", 0, 0, 0], ["Co", "2d", "1/3", "2/3", 0.5], ["Si", "3g", 0.7342, 0, 0.5]], "relaxed_in": "r²SCAN", "starting_structure": "a calculated one from the Open Quantum Materials Database"}, "ground_state": {"method": "r²SCAN", "program": "dft", "energy_above_hull_meV_per_atom": 115, "magnetic_order": "antiferromagnetic"}, "notes_on_the_results": {"notes": ["In the calculated order, spins are parallel out to 3.17 Å, and opposed in all of the Co2–Co2 pairs at 3.74 Å and in all at 4.91 Å. An element's sites are numbered as they come in the structure. The real crystal's pattern can be another.", "Spin–orbit coupling is added to the collinear state by second variation. In r²SCAN the spin moments within atomic spheres are Co2 ±1.01 μB.", "The spins lie in the plane at right angles to c. Along c they cost 0.0391 meV per magnetic atom more, so K = −0.109 MJ/m³, to within about 0.009 from the k-points and how they are summed.", "In meV per magnetic atom, the energy along a less that along c is made of −0.045 from spin–orbit coupling in second variation with smearing, +0.000 from removing the smearing and +0.006 from the dipolar fields between the atoms (without a sample's shape). Half the change in each element's spin–orbit energy is Ti +0.001, Co −0.047, Si +0.001. That splits what two elements cause together equally between them, and would add up to the first part if second order were exact.", "Orbital moments are means over a site's atoms, projected on orthogonalised (Löwdin) atomic orbitals, in second variation, and positive where parallel to the atom's spin.", "The dipolar part is summed over the spin density of the run without spin–orbit coupling. It leaves out each atom's field on itself, taking an atom to be all the points that lie nearest to it.", "In its projected form, r²SCAN sees the spin density only along the direction that is being tested, so a tilt of the spins away from that direction has no exchange field. Symmetry lets the spins cant when they lie along some of these directions. The projected form leaves out the energy of that canting, which can exceed the whole anisotropy, and reverse its sign.", "The finest k-mesh has 3,456 points. The directions' energies are summed on it by tetrahedra, which have no smearing but converge more slowly with the k-mesh. The density, the spin and orbital moments and the elements' shares have a Gaussian smearing of 0.1 eV. The PAW data and the cutoff, of 561 eV, are the defaults of the DFT code.", "The remaining notes are on the crystal's structure and ground state.", "The crystal lies 115 meV per atom above another structure of this formula, one from the Materials Project in space group Pnma."]}, "run_times": {"this_property": ["r²SCAN single point (9 atoms, 432 k-points, spin-polarised): 30 s on 4 vCPUs (Intel Xeon).", "NumPy and SciPy, dipolar sum over the spin density: 5 s on 4 vCPUs (Intel Xeon).", "r²SCAN single point with force-theorem magnetic anisotropy, continued from the converged state (9 atoms, 432 k-points, 3,456-point k-mesh for the non-self-consistent bands, spin-polarised): 4.7 min on 4 vCPUs (Intel Xeon).", "Together these used 21 vCPU-minutes."]}}